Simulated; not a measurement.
{"fragment": "CH3CH(CH3)NCH2", "formula": "C4H9N", "face": "CoSi₂(111)", "about": "Part of a network of reactions for the thermal atomic layer deposition of CoSi2 on itself. The slab was cut from the crystal at rev-vdW-DF2's lattice (a = 5.349 Å), and is 10.7 Å thick, with its lowest 50% of atoms held and Si outermost. In rev-vdW-DF2 it had the lowest surface energy of 18 endings of 9 low-index faces that aren't polar, each in its smallest cell, at chemical potentials midway between those of the film's equilibria with its two neighbouring solids. In rev-vdW-DF2's tests of this slab with Cl, CO and an adatom, a finer k-mesh than the energies' moved an energy of adsorption by up to 0.02 eV (1.6%), a wider cell (where the site was the same) by 0.01 eV (1.2%), and more held layers by 0.09 eV (7.5%), where the percentages are of those energies' mean size.", "method": "Plane-wave PAW DFT. rev-vdW-DF2 made the structures and vibrations, from starts that learned potentials proposed, and r²SCAN+rVV10, optB88-vdW and RPBE are single points on those structures. optB88-vdW is close kin to rev-vdW-DF2, so their agreement shows little, and RPBE has no dispersion, so it binds large fragments too weakly. A star marks what is adsorbed. Each fragment is alone in its cell on a clean face, where a film that grows is crowded and rough. Energies are electronic, with no zero-point energy unless they say so. The slab is Co36Si72, with its lowest 54 atoms held, in a cell of 1.12 nm² by 27.5 Å, with a dipole correction. Its k-mesh is 2×2 shifted for structures and 3×3 shifted for energies, which are extrapolated from a Gaussian smearing of 0.2 eV. Each energy had a search for lower electronic states. rev-vdW-DF2's also tested for a magnet, and the other methods have spin only where it found one. Free molecules and solids were relaxed in rev-vdW-DF2 too, in cells and meshes of their own, and each method has one cutoff for them and the slab. Atoms count as bonded within 1.22 times the sum of their covalent radii plus 0.1 Å, and hollows of different stacking aren't told apart. Wavenumbers are with the slab held still, so by the reduced mass the stretch of a bond to one of its atoms is too low, by up to about half where that atom is much the lighter.", "search": "The learned potential PET-MAD relaxed 112 starts, which were made by docking it at random sites. It then tried 96 changes to the lowest. Another learned potential relaxed 144 more starts. DFT relaxed 5 of the proposed structures.", "known_errors": ["Against 9 binding energies of H, O and small molecules on Ru, Rh and Ir, derived from measurements, the mean absolute error was 0.33 eV (29% of the mean size) in rev-vdW-DF2, 0.49 (43%) in r²SCAN+rVV10, 0.33 (29%) in optB88-vdW and 0.29 (25%) in RPBE. In rev-vdW-DF2, all of them were too strong. RPBE's error is mostly that of NH₃ and two alkanes, which it binds too weakly or not at all. In rev-vdW-DF2, 7 differences between them of over 0.2 eV (0.61 on average) were 25% off, and 100% had the right sign. So rev-vdW-DF2 missed our pass mark (0.2 eV and 25%, with differences under 50% off and 85% right in sign). Trends between faces are barely tested. No measured case had a halogen, a precursor or a large ligand, or was on Mo or a compound.", "A random 75 early fragments were searched again, about three times as hard and from another seed. In rev-vdW-DF2 that found a state over 0.1 eV lower (3% of a mean formation energy) in 6 of them, by at most 0.8 eV. The larger ones among them had had about 50 to 65 starts on PET-MAD, where later ones have 112."], "first_starts_that_became_something_else_on_PET-MAD": {"CH3CH(CH3)NCH* + H*": 4, "CH3CH(CH3)NC* + 2 H*": 1}, "adsorption_energy_eV": {"reaction": "CH3CH(CH3)NCH2(g) → CH3CH(CH3)NCH2*", "rev-vdW-DF2": -1.5, "r²SCAN+rVV10": -1.78, "optB88-vdW": -1.5, "RPBE": -0.28, "range": "1.50 eV, 119% of their mean size (0.28 eV without RPBE)", "signs": "agree"}, "formation_energy_eV": {"reaction": "4 CH4(g) + NH3(g) → CH3CH(CH3)NCH2* + 5 H2(g)", "rev-vdW-DF2": 2.67, "r²SCAN+rVV10": 2.93, "optB88-vdW": 2.62, "RPBE": 4.47, "range": "1.85 eV, 58% of their mean size (0.31 eV without RPBE)", "signs": "agree"}, "desorption": {"about": "Whole, by detailed balance with an ideal gas, assuming that every collision sticks with no barrier, on 15 sites a nm². It may react sooner. The adsorbate's atoms vibrate harmonically on a rigid slab, with imaginary modes and those under 50 cm⁻¹ raised to that, which understates the entropy of what is loosely bound.", "°C": [200, 300, 400], "rev-vdW-DF2_zero_point_change_on_adsorbing_eV": 0.05, "free_energy_of_adsorption_at_10_Pa_eV": {"rev-vdW-DF2": [-0.06, 0.24, 0.52], "r²SCAN+rVV10": [-0.33, -0.04, 0.25], "optB88-vdW": [-0.05, 0.24, 0.53]}, "log10_rate_constant_per_s": {"rev-vdW-DF2": [3.4, 6.0, 7.8], "r²SCAN+rVV10": [0.5, 3.6, 5.8], "optB88-vdW": [3.5, 6.1, 7.9], "range": [3.0, 2.5, 2.1]}, "unbound_at_this_structure_or_too_weakly_bound_for_a_rate_in": ["RPBE"]}, "in_rev-vdW-DF2": {"bonded": "C to 1 Si; N to 1 Co and 1 Si", "bonds_to_the_slab_Å": {"C1–Si(s)": [1.98], "N4–Si(s)": [1.86], "N4–Co(s)": [2.04]}, "own_bonds_Å": {"C1–N4": 1.49, "N4–C5": 1.5, "C5–C7": 1.53, "C5–C11": 1.53}, "bader_charge_e": -1.15, "bader_charges_e": {"C1": -0.28, "N4": -1.28, "C5": 0.3, "C7": 0.01, "C11": 0.02}, "work_function_eV": {"clean": 5.15, "with_it": 4.33}, "d_band_centre_of_the_bonded_atoms_when_clean_eV": -1.26, "largest_move_of_a_slab_atom_Å": 0.17, "wavenumbers_cm-1": "77 86 105 196 206 222 231 278 318 407 493 524 600 662 801 878 907 923 952 1091 1106 1140 1147 1173 1288 1334 1348 1367 1386 1419 1433 1440 1449 2913 2919 2921 2935 2987 3002 3008 3012 3017", "poses_and_their_eV_above_it_on_the_structures_mesh": [["C to 1 Si; N to 1 Co and 1 Si", 0.0], ["C to 1 Co and 1 Si; N to 1 Co and 1 Si", 0.03], ["N to 1 Si", 0.19], ["C to 1 Co; N to 1 Si", 0.37]], "structure_Å": "C1 0.00 0.00 1.66; H2 -0.20 -1.05 1.93; H3 0.47 0.50 2.52; N4 -1.24 0.73 1.27; C5 -1.83 1.60 2.34; H6 -2.56 2.24 1.82; C7 -0.82 2.49 3.06; H8 -0.10 2.95 2.36; H9 -1.36 3.31 3.56; H10 -0.25 1.94 3.82; C11 -2.60 0.73 3.35; H12 -3.04 1.36 4.13; H13 -3.41 0.17 2.85; H14 -1.92 0.01 3.83; Si(s) 1.22 0.01 0.10; Co(s) -0.66 1.31 -0.60; Si(s) -2.50 0.02 0.11"}, "run_times": ["a search for a fragment's poses with the learned potential PET-MAD (122 atoms): 1,751 s on 16 vCPUs (AMD EPYC).", "relaxations with a learned potential, and not DFT (122 atoms): 30 s on one shared H100.", "rev-vdW-DF2 relaxation of a slab, 6 runs (108 to 122 atoms): 32 to 135 s each on 16 vCPUs (AMD EPYC).", "rev-vdW-DF2 single point on a slab, with a search for lower electronic states, 4 runs (108 to 122 atoms): 19 to 441 s each on 16 vCPUs (AMD EPYC).", "r²SCAN+rVV10 single point on a slab, with a search for lower electronic states, 2 runs (108 to 122 atoms): 115 to 266 s each on 16 vCPUs (AMD EPYC).", "optB88-vdW single point on a slab, with a search for lower electronic states, 2 runs (108 to 122 atoms): 45 to 51 s each on 16 vCPUs (AMD EPYC).", "RPBE single point on a slab, with a search for lower electronic states, 2 runs (108 to 122 atoms): 34 to 68 s each on 16 vCPUs (AMD EPYC).", "rev-vdW-DF2 force constants of an adsorbate by finite differences in the DFT code, 3 runs (122 atoms): 324 to 742 s each on 16 vCPUs (AMD EPYC)."]}